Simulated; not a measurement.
{"material": "amorphous SiO₂/largely crystalline HfO₂ with an oxide layer of 75% Y and 25% Ge", "family": "dipole layers between amorphous silica and largely crystalline hafnia", "design": {"dopant": "Y", "codopant": "Ge", "share": 25}, "added_cations_1e14_per_cm2": {"Ge": 1.81, "Y": 5.44}, "method": "Learned potentials made this structure. NEP89 quenched the two films, and PET-MAD relaxed them, and then, with every mass set to 25 u, melted the middle of the stack at 5000 K, held it at 3200 K for 4.5 ps, cooled it to 1400 K in 9 ps and then to 100 K, and relaxed it. r²SCAN at 500 eV (PAW, Γ point, dipole correction) then relaxed it for up to 12 steps, towards 0.12 eV/Å. Atoms tagged 0 stayed where the potentials put them, and those tagged 2 moved as one body. The undoped stacks' and crystalline oxides' values were calculated beforehand in the DFT code, with the same PAW files. A threshold shift is the vacuum step of a blank, which is the same stack with a layer of HfO₂, less this stack's.", "check_against_measurements": "This method missed its check: for six elements, differences between mean shifts were 0.32 V off, where 0.25 was allowed and predicting no change gives 0.44. That supports a large change's direction, and not its size. The other quantities are unchecked. No measured shift was compared for Ge. Measured with Y alone, in other stacks: −0.14 V for 0.1 nm of its oxide, and −0.22 V for 0.7 nm (Zheng et al., IEEE Transactions on Electron Devices, 2022).", "limits": "There is no silicon channel, gate metal or fixed charge, and the layer was put at the interface by hand. The potentials have no explicit long-range electrostatics. PET-MAD's energies favour large dipoles more than r²SCAN's do, so it probably exaggerates differences between layers. The slab's free faces can set its gap. The melt's height is fixed by an assumed volume for each oxide, which the added thickness mostly repeats.", "note": "This is one small glass. Its step scatters from glass to glass by 0.6 to 1.2 V, depending on the layer, so only the mean of many is a prediction. A state's shares are as the DFT code divides it among the atoms, and another division would give other shares.", "zero_of_the_shifts": "The blank only adds HfO₂ to HfO₂, which should shift nothing, yet its vacuum step lies 0.26 ± 0.05 V from that of the stack with no layer, for an unknown cause. So the zero of these shifts is unsure by about that much, and those from the blank were mostly more negative than the measured ones.", "threshold_shift_of_all_cells_V": {"mean": -0.322, "standard_error": 0.075, "cells": 128, "mean_from_the_stack_with_no_layer": -0.057}, "r2SCAN": {"vacuum_step_hafnia_less_silica_eV": -0.95, "slab_gap_eV": 4.462, "highest_filled_state_shares": {"Si": 0.0, "O": 0.95, "Hf": 0.03, "Y": 0.01, "Ge": 0.0}, "lowest_empty_state_shares": {"Si": 0.0, "O": 0.39, "Hf": 0.61, "Y": 0.0, "Ge": 0.0}, "threshold_shift_V": -1.132, "largest_force_left_eV_per_angstrom": 0.114, "dopants": {"Ge": {"effective_coordination_number": 3.85, "oxygen_bond_angstrom": 1.751, "share_of_its_oxygens_on_Si": 0.14, "share_of_its_oxygens_on_Hf": 0.43}, "Y": {"effective_coordination_number": 5.94, "oxygen_bond_angstrom": 2.294, "share_of_its_oxygens_on_Si": 0.48, "share_of_its_oxygens_on_Hf": 0.52}}, "Si_O_Si_bridges": 43, "oxygens_on_one_Si": 10, "O_O_bonds": 0}, "structure_from_the_learned_potentials": {"cell_angstrom": [10.5, 10.5, 29.0], "elements": "Si Si Si O O Si O Si O O O O O Si O Si O Si O O O Si O O Si O O O O O Si Si Si O Si Si O Si O O O O Si O Si O O O O O Si Si O O O Si Si O O O Si O O Si O O O O O O O O Hf O O O Hf O O O O O O O O O O O Hf Hf O O O O Hf O Hf Hf Hf Hf Hf O O O O Hf O Hf O Hf Hf O O O O Hf O O Hf O Hf Hf Hf O O Hf Hf O Hf Hf O O O O Hf O O O O O O O O O O O O Y Ge Ge O O O O O O O Y Y Y O O Y O Y", "tags": "100000100111101010100010000011111100110000011010001111111110111101101000122212212212222111111221112121211212122211211122211221112212212111221221111111111111111111111", "positions_angstrom": [[7.153, 3.572, 12.855], [4.351, 6.326, 8.907], [2.448, 8.462, 8.058], [2.838, 4.144, 6.218], [7.627, 9.33, 5.36], [5.653, 1.527, 7.807], [5.252, 0.631, 9.091], [7.677, 0.293, 6.054], [6.146, 0.677, 6.488], [2.104, 2.125, 12.545], [2.203, 5.356, 14.543], [3.937, 6.428, 10.462], [7.938, 4.182, 14.144], [7.079, 5.138, 6.16], [7.608, 0.22, 14.145], [1.261, 4.443, 6.468], [1.471, 2.393, 9.814], [0.442, 7.311, 6.409], [4.506, 9.019, 10.693], [1.574, 8.473, 6.674], [0.241, 3.421, 5.666], [9.214, 2.897, 5.983], [7.047, 4.763, 11.765], [8.537, 1.519, 5.324], [8.112, 7.9, 5.99], [5.745, 7.101, 8.748], [7.882, 7.853, 7.611], [10.353, 6.924, 7.859], [10.275, 4.958, 12.985], [3.898, 7.488, 12.882], [0.011, 7.67, 9.394], [9.731, 10.375, 10.61], [7.442, 6.352, 11.545], [9.904, 4.176, 10.327], [7.291, 6.694, 8.6], [4.309, 4.074, 6.896], [4.206, 10.043, 13.787], [8.609, 1.006, 13.156], [3.362, 9.729, 8.406], [4.557, 2.524, 7.209], [8.149, 4.062, 5.599], [8.451, 0.153, 7.472], [8.473, 1.536, 8.341], [9.584, 8.972, 9.805], [4.085, 10.258, 9.754], [7.405, 5.312, 7.752], [1.479, 8.341, 9.336], [3.285, 7.091, 7.972], [7.002, 2.208, 8.41], [9.685, 7.836, 5.556], [4.58, 7.564, 11.414], [9.306, 5.069, 14.434], [7.978, 6.497, 10.009], [10.498, 6.735, 10.719], [2.758, 6.312, 17.373], [10.378, 0.55, 15.373], [1.855, 1.442, 11.09], [9.082, 1.096, 9.771], [7.983, 2.264, 12.344], [4.376, 4.826, 8.331], [0.12, 5.262, 11.382], [8.518, 6.942, 12.521], [3.302, 0.767, 10.753], [0.892, 3.886, 9.627], [0.984, 4.418, 8.087], [0.745, 0.258, 11.04], [1.617, 4.769, 10.853], [9.368, 2.627, 7.581], [8.954, 10.296, 12.068], [7.318, 6.586, 5.426], [1.026, 5.926, 5.83], [5.529, 4.662, 5.971], [1.534, 10.103, 19.416], [3.836, 6.445, 21.854], [6.323, 1.199, 23.613], [3.836, 9.944, 21.855], [6.395, 2.75, 19.428], [6.365, 6.445, 21.656], [1.118, 6.441, 21.677], [5.144, 4.651, 19.984], [6.322, 4.696, 23.61], [3.523, 1.191, 23.674], [5.147, 1.138, 19.973], [8.762, 8.193, 23.676], [1.077, 4.692, 23.633], [6.323, 8.201, 23.606], [9.092, 2.938, 21.862], [7.94, 6.849, 18.414], [6.338, 10.047, 19.594], [3.853, 8.296, 17.825], [5.49, 8.191, 20.048], [10.392, 4.82, 19.954], [5.196, 6.48, 18.086], [6.364, 9.952, 21.652], [2.374, 6.442, 23.256], [7.729, 1.308, 19.982], [1.149, 6.506, 19.546], [9.114, 4.801, 18.036], [10.21, 1.19, 22.156], [9.109, 1.098, 18.484], [7.615, 9.943, 23.241], [2.511, 8.164, 19.377], [1.119, 9.943, 21.676], [4.866, 3.072, 17.89], [2.43, 4.841, 19.764], [2.374, 2.94, 23.256], [7.187, 1.882, 17.646], [10.207, 4.69, 22.159], [7.53, 4.675, 16.808], [7.615, 6.443, 23.243], [2.374, 9.942, 23.257], [9.092, 9.941, 21.86], [2.886, 10.023, 17.581], [2.308, 3.43, 17.676], [6.367, 2.941, 21.654], [1.188, 3.058, 19.44], [3.259, 2.744, 15.214], [7.647, 4.464, 19.458], [7.615, 2.939, 23.242], [3.522, 8.192, 23.673], [4.954, 4.694, 22.137], [3.813, 4.745, 18.336], [6.464, 6.256, 19.623], [1.12, 2.936, 21.674], [3.838, 2.943, 21.858], [9.381, 8.299, 17.958], [3.144, 1.601, 16.963], [4.86, 5.223, 15.848], [4.953, 8.196, 22.135], [4.955, 1.194, 22.136], [10.43, 6.465, 17.881], [1.078, 8.194, 23.634], [8.761, 4.689, 23.674], [10.382, 8.103, 19.985], [10.208, 8.192, 22.158], [8.207, 8.553, 16.344], [0.052, 1.184, 20.02], [0.108, 9.958, 18.07], [1.079, 1.194, 23.633], [8.765, 1.189, 23.675], [10.007, 2.976, 18.21], [9.092, 6.442, 21.864], [3.521, 4.694, 23.671], [8.096, 9.714, 18.687], [1.258, 1.292, 15.872], [5.782, 3.037, 13.53], [10.15, 4.291, 15.559], [8.641, 8.489, 14.04], [4.605, 8.454, 14.173], [3.279, 6.007, 15.64], [5.555, 9.386, 17.745], [6.13, 7.275, 11.671], [6.26, 8.184, 14.654], [9.938, 1.51, 14.007], [2.392, 1.403, 19.11], [5.021, 1.175, 15.944], [10.397, 9.55, 14.826], [6.842, 6.695, 16.302], [6.005, 3.272, 15.939], [6.921, 10.475, 16.265], [9.133, 0.802, 16.414], [8.814, 6.474, 15.029], [1.29, 3.313, 14.467], [3.768, 7.791, 15.648], [4.121, 1.597, 13.617]]}, "structure_after_r2SCAN": {"cell_angstrom": [10.5, 10.5, 29.0], "elements": "Si Si Si O O Si O Si O O O O O Si O Si O Si O O O Si O O Si O O O O O Si Si Si O Si Si O Si O O O O Si O Si O O O O O Si Si O O O Si Si O O O Si O O Si O O O O O O O O Hf O O O Hf O O O O O O O O O O O Hf Hf O O O O Hf O Hf Hf Hf Hf Hf O O O O Hf O Hf O Hf Hf O O O O Hf O O Hf O Hf Hf Hf O O Hf Hf O Hf Hf O O O O Hf O O O O O O O O O O O O Y Ge Ge O O O O O O O Y Y Y O O Y O Y", "tags": "100000100111101010100010000011111100110000011010001111111110111101101000122212212212222111111221112121211212122211211122211221112212212111221221111111111111111111111", "positions_angstrom": [[7.04, 3.598, 12.582], [4.351, 6.326, 8.907], [2.448, 8.462, 8.058], [2.838, 4.144, 6.218], [7.627, 9.33, 5.36], [5.653, 1.527, 7.807], [5.256, 0.63, 9.092], [7.677, 0.293, 6.054], [6.146, 0.677, 6.488], [1.953, 2.202, 12.433], [1.817, 5.611, 14.484], [3.935, 6.418, 10.456], [7.793, 4.283, 13.85], [7.079, 5.138, 6.16], [7.473, 0.33, 13.837], [1.261, 4.443, 6.468], [1.393, 2.362, 9.73], [0.442, 7.311, 6.409], [4.476, 9.041, 10.692], [1.574, 8.473, 6.674], [0.241, 3.421, 5.666], [9.214, 2.897, 5.983], [6.886, 4.772, 11.48], [8.537, 1.519, 5.324], [8.112, 7.9, 5.99], [5.745, 7.101, 8.748], [7.882, 7.853, 7.611], [10.353, 6.924, 7.859], [10.234, 4.961, 12.908], [3.849, 7.471, 12.837], [0.02, 7.665, 9.373], [9.756, 10.354, 10.518], [7.378, 6.336, 11.457], [9.865, 4.203, 10.272], [7.291, 6.694, 8.6], [4.309, 4.074, 6.896], [3.681, 10.099, 13.563], [8.531, 1.088, 12.908], [3.362, 9.729, 8.406], [4.557, 2.524, 7.209], [8.149, 4.062, 5.599], [8.451, 0.153, 7.472], [8.473, 1.536, 8.341], [9.583, 8.968, 9.711], [4.068, 10.278, 9.753], [7.405, 5.312, 7.752], [1.492, 8.326, 9.34], [3.285, 7.091, 7.972], [7.002, 2.208, 8.41], [9.685, 7.836, 5.556], [4.555, 7.575, 11.395], [9.11, 5.209, 14.21], [8.023, 6.579, 9.984], [10.5, 6.763, 10.718], [2.548, 6.555, 17.301], [10.308, 0.636, 15.091], [1.794, 1.444, 11.021], [9.138, 1.121, 9.735], [7.919, 2.331, 12.064], [4.376, 4.826, 8.331], [0.102, 5.27, 11.325], [8.456, 6.768, 12.512], [3.287, 0.829, 10.718], [0.852, 3.87, 9.601], [0.984, 4.418, 8.087], [0.771, 0.189, 10.958], [1.591, 4.752, 10.808], [9.368, 2.627, 7.581], [8.915, 10.3, 11.92], [7.318, 6.586, 5.426], [1.026, 5.926, 5.83], [5.529, 4.662, 5.971], [1.439, 10.281, 19.054], [3.671, 6.587, 21.428], [6.158, 1.34, 23.187], [3.671, 10.086, 21.43], [6.263, 2.877, 19.018], [6.2, 6.587, 21.23], [0.953, 6.583, 21.251], [5.023, 4.732, 19.572], [6.157, 4.838, 23.184], [3.359, 1.333, 23.248], [5.014, 1.27, 19.559], [8.598, 8.335, 23.25], [0.913, 4.833, 23.207], [6.158, 8.343, 23.18], [8.928, 3.08, 21.436], [7.827, 6.99, 18.025], [6.242, 10.213, 19.188], [3.836, 8.413, 17.816], [5.172, 8.4, 19.603], [10.246, 4.987, 19.5], [5.092, 6.596, 17.789], [6.2, 10.094, 21.226], [2.21, 6.584, 22.831], [7.593, 1.458, 19.596], [1.04, 6.632, 19.103], [9.001, 4.948, 17.452], [10.045, 1.332, 21.73], [8.987, 1.235, 18.108], [7.451, 10.085, 22.815], [2.337, 8.353, 19.204], [0.955, 10.085, 21.25], [4.65, 3.116, 17.536], [2.298, 4.936, 19.412], [2.21, 3.082, 22.83], [7.02, 1.995, 17.26], [10.042, 4.832, 21.733], [7.209, 4.852, 16.459], [7.451, 6.584, 22.817], [2.21, 10.084, 22.831], [8.927, 10.083, 21.434], [2.888, 10.171, 17.433], [2.103, 3.618, 17.242], [6.202, 3.083, 21.228], [1.006, 3.237, 19.034], [3.196, 2.916, 14.932], [7.53, 4.56, 19.012], [7.45, 3.081, 22.817], [3.358, 8.334, 23.247], [4.789, 4.836, 21.711], [3.672, 4.847, 17.968], [6.432, 6.262, 19.237], [0.955, 3.078, 21.248], [3.673, 3.085, 21.432], [9.305, 8.439, 17.597], [3.066, 1.721, 16.7], [4.441, 5.308, 15.741], [4.788, 8.338, 21.709], [4.79, 1.336, 21.71], [10.32, 6.613, 17.429], [0.914, 8.335, 23.208], [8.597, 4.831, 23.248], [10.196, 8.192, 19.563], [10.044, 8.334, 21.733], [8.068, 8.73, 16.006], [-0.08, 1.333, 19.614], [0.046, 10.082, 17.678], [0.914, 1.336, 23.208], [8.6, 1.331, 23.249], [9.828, 3.115, 17.821], [8.928, 6.584, 21.438], [3.357, 4.836, 23.246], [8.028, 9.842, 18.368], [1.173, 1.388, 15.602], [5.668, 3.07, 13.237], [9.847, 4.407, 15.435], [8.562, 8.583, 13.833], [4.354, 8.643, 14.056], [2.956, 6.254, 15.519], [5.519, 9.492, 17.374], [6.125, 7.326, 11.621], [6.049, 8.491, 14.445], [9.86, 1.599, 13.736], [2.265, 1.625, 18.749], [4.859, 1.248, 15.571], [10.322, 9.625, 14.569], [6.622, 6.945, 16.046], [5.735, 3.435, 15.577], [6.78, 10.619, 15.91], [9.03, 0.92, 16.074], [8.655, 6.581, 14.93], [1.171, 3.463, 14.408], [3.62, 7.944, 15.545], [3.967, 1.648, 13.374]]}, "run_times": ["melt and quench of 2 cells with the learned potential PET-MAD, 64 runs (165 atoms): 2,286 to 6,324 s each on 4 vCPUs (AMD EPYC, Intel Xeon).", "r²SCAN relaxation, 128 runs (165 atoms): 93 to 1,275 s each on 16 vCPUs (AMD EPYC, Intel Xeon).", "HSE06 single point, 4 runs (165 atoms): 415 to 929 s each on 16 vCPUs (AMD EPYC, Intel Xeon)."]}